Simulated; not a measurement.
{"series": "Core levels of the products of the adsorption of the compounds MI4 on bare Cu(111)", "what_changes": "the central atom M", "about": "These values are gathered from the members' own records, and the series may have further members that aren't given here. A pair of members is compared in the methods that have both. The methods disagree on it if two put it in opposite orders, each by more than any stated margin, and it's otherwise too close to tell if one is within that margin. Signs are counted likewise. A percentage is null where the mean size is within the margin. Agreement between methods doesn't show that they're right.", "quantities": [{"quantity": "shift of the named atom's line from the free molecule's, in eV", "methods_and_checks": ["Plane-wave PAW DFT in VASP 6.6.1, as the difference of total energies with and without a core hole, corrected on a surface for the hole's periodic images. Each functional takes the same structure, which r²SCAN+rVV10 in our DFT code relaxed, mostly from a learned potential's proposal. Each element's binding energies are tied to one measured line, so the functionals' agreement on their size shows little, and it's their changes between members that test them. The runs have a frozen core, and on our test molecules r²SCAN's 2p shifts of Al, Si, P and S were on average 6 to 7% larger than all-electron PySCF's, by up to 0.6 eV, and some metals' were off by as large a share or more. A small shift whose initial- and final-state parts nearly cancel can be off by a larger one. A member with unlike atoms of an element gives the sort that its note names. Unless the quantity names an element, that atom can be of another element from one member to the next, as the one that binds comes first. Outside metals each face has its own zero, its vacuum level, so a change of binding energy between faces includes that of their potentials, and spectra wouldn't show it as it stands. Members can differ in their site and coverage, and their own records have the known errors."], "members": [{"member": "SiI4", "note": "2p3/2 of Si in ISi, bonded to I, and to 3 Cu of the surface; counted from free SiI4's Si bonded to 4 I; its sort is unchecked against measurements", "r²SCAN": -4.58, "RPBE": -4.46, "PBEsol": -4.18}, {"member": "GeI4", "note": "3d5/2 of Ge, bonded to 3 Cu of the surface; counted from free GeI4's Ge bonded to 4 I; its sort is unchecked against measurements", "r²SCAN": -4.46, "RPBE": -4.31, "PBEsol": -4.06}, {"member": "SnI4", "note": "3d5/2 of Sn, bonded to 3 Cu of the surface; counted from free SnI4's Sn bonded to 4 I; its sort is unchecked against measurements", "r²SCAN": -3.39, "RPBE": -3.35, "PBEsol": -3.15}], "agreement": {"margin": 0.1, "all methods": {"on_each_member's_sign": {"agree": 3, "disagree": 0}, "on_each_pair's_order": {"agree": 3, "disagree": 0}}, "RPBE against r²SCAN": {"on_each_member's_sign": {"agree": 3, "disagree": 0}, "on_each_pair's_order": {"agree": 3, "disagree": 0}, "mean_difference": 0.103, "mean_absolute_difference_as_percent_of_the_mean_size": 2.5, "mean_absolute_difference_in_changes_between_members_as_percent_of_their_mean_size": 9.2}, "PBEsol against r²SCAN": {"on_each_member's_sign": {"agree": 3, "disagree": 0}, "on_each_pair's_order": {"agree": 3, "disagree": 0}, "mean_difference": 0.347, "mean_absolute_difference_as_percent_of_the_mean_size": 8.4, "mean_absolute_difference_in_changes_between_members_as_percent_of_their_mean_size": 13.4}}}, {"quantity": "I 3d5/2 binding energy from the Fermi level, in eV", "methods_and_checks": ["Plane-wave PAW DFT in VASP 6.6.1, as the difference of total energies with and without a core hole, corrected on a surface for the hole's periodic images. Each functional takes the same structure, which r²SCAN+rVV10 in our DFT code relaxed, mostly from a learned potential's proposal. Each element's binding energies are tied to one measured line, so the functionals' agreement on their size shows little, and it's their changes between members that test them. The runs have a frozen core, and on our test molecules r²SCAN's 2p shifts of Al, Si, P and S were on average 6 to 7% larger than all-electron PySCF's, by up to 0.6 eV, and some metals' were off by as large a share or more. A small shift whose initial- and final-state parts nearly cancel can be off by a larger one. A member with unlike atoms of an element gives the sort that its note names. Unless the quantity names an element, that atom can be of another element from one member to the next, as the one that binds comes first. Outside metals each face has its own zero, its vacuum level, so a change of binding energy between faces includes that of their potentials, and spectra wouldn't show it as it stands. Members can differ in their site and coverage, and their own records have the known errors."], "members": [{"member": "SiI4", "note": "3d5/2 of I, bonded to 3 Cu of the surface; its sort is unchecked against measurements", "r²SCAN": 619.33, "RPBE": 619.41, "PBEsol": 619.38}, {"member": "GeI4", "note": "3d5/2 of I, bonded to 3 Cu of the surface; its sort is unchecked against measurements", "r²SCAN": 619.33, "RPBE": 619.41, "PBEsol": 619.39}, {"member": "SnI4", "note": "3d5/2 of I, bonded to 3 Cu of the surface; its sort is unchecked against measurements", "r²SCAN": 619.42, "RPBE": 619.5, "PBEsol": 619.49}], "agreement": {"margin": 0.1, "all methods": {"on_each_member's_sign": {"agree": 3, "disagree": 0}, "on_each_pair's_order": {"agree": 0, "disagree": 0, "too_close_to_tell": 3}}, "RPBE against r²SCAN": {"on_each_member's_sign": {"agree": 3, "disagree": 0}, "on_each_pair's_order": {"agree": 0, "disagree": 0, "too_close_to_tell": 3}, "mean_difference": 0.08, "mean_absolute_difference_as_percent_of_the_mean_size": 0.0, "mean_absolute_difference_in_changes_between_members_as_percent_of_their_mean_size": null}, "PBEsol against r²SCAN": {"on_each_member's_sign": {"agree": 3, "disagree": 0}, "on_each_pair's_order": {"agree": 0, "disagree": 0, "too_close_to_tell": 3}, "mean_difference": 0.06, "mean_absolute_difference_as_percent_of_the_mean_size": 0.0, "mean_absolute_difference_in_changes_between_members_as_percent_of_their_mean_size": null}}}, {"quantity": "shift from the substrate's own line, of a surface atom that the species has changed, in eV", "methods_and_checks": ["Plane-wave PAW DFT in VASP 6.6.1, as the difference of total energies with and without a core hole, corrected on a surface for the hole's periodic images. Each functional takes the same structure, which r²SCAN+rVV10 in our DFT code relaxed, mostly from a learned potential's proposal. Each element's binding energies are tied to one measured line, so the functionals' agreement on their size shows little, and it's their changes between members that test them. The runs have a frozen core, and on our test molecules r²SCAN's 2p shifts of Al, Si, P and S were on average 6 to 7% larger than all-electron PySCF's, by up to 0.6 eV, and some metals' were off by as large a share or more. A small shift whose initial- and final-state parts nearly cancel can be off by a larger one. A member with unlike atoms of an element gives the sort that its note names. Unless the quantity names an element, that atom can be of another element from one member to the next, as the one that binds comes first. Outside metals each face has its own zero, its vacuum level, so a change of binding energy between faces includes that of their potentials, and spectra wouldn't show it as it stands. Members can differ in their site and coverage, and their own records have the known errors."], "members": [{"member": "SiI4", "note": "2p3/2 of surface Cu bonded to 9 Cu, and to Si of the species; its sort is unchecked against measurements", "r²SCAN": 0.28, "RPBE": 0.29, "PBEsol": 0.28}, {"member": "GeI4", "note": "2p3/2 of surface Cu bonded to 9 Cu, and to Ge of the species; its sort is unchecked against measurements", "r²SCAN": 0.17, "RPBE": 0.17, "PBEsol": 0.17}, {"member": "SnI4", "note": "2p3/2 of surface Cu bonded to 9 Cu, and to Sn of the species; its sort is unchecked against measurements", "r²SCAN": 0.23, "RPBE": 0.22, "PBEsol": 0.21}], "agreement": {"margin": 0.1, "all methods": {"on_each_member's_sign": {"agree": 3, "disagree": 0}, "on_each_pair's_order": {"agree": 1, "disagree": 0, "too_close_to_tell": 2}}, "RPBE against r²SCAN": {"on_each_member's_sign": {"agree": 3, "disagree": 0}, "on_each_pair's_order": {"agree": 1, "disagree": 0, "too_close_to_tell": 2}, "mean_difference": 0.0, "mean_absolute_difference_as_percent_of_the_mean_size": 2.9, "mean_absolute_difference_in_changes_between_members_as_percent_of_their_mean_size": null}, "PBEsol against r²SCAN": {"on_each_member's_sign": {"agree": 3, "disagree": 0}, "on_each_pair's_order": {"agree": 1, "disagree": 0, "too_close_to_tell": 2}, "mean_difference": -0.00667, "mean_absolute_difference_as_percent_of_the_mean_size": 2.9, "mean_absolute_difference_in_changes_between_members_as_percent_of_their_mean_size": null}}}]}